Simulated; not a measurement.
{"formula": "LaAg2BiS4", "space_group": "P2/m", "property": "Seebeck coefficient against doping and temperature", "of": {"carriers": "electrons"}, "method": {"name": "Boltzmann equation at a constant relaxation time, on HSE06's bands with spin–orbit coupling, as our own script fitted them to its levels and r²SCAN's", "program": "The DFT code and BoltzTraP2 26.3.1", "known_error": "In our tests on 16 doped crystals with gaps under 1 eV in r²SCAN, it missed 66 measured coefficients by 20 μV/K in the median, and nine in ten by under 70."}, "notes": ["BoltzTraP2 interpolated the bands from 646 k-points that symmetry leaves distinct, and misses further points near the edges by about 1 meV.", "Each mass is that of one parabolic band with as many electrons and the same conductivity or Seebeck coefficient. Those are of the electrons alone, and count the undoped crystal's own among them.", "The values without an axis are for grains of all orientations side by side. In so low a symmetry the axes are the conductivity's principal ones, which are found anew at each doping and temperature.", "While one sign of carrier conducts, the coefficient depends on how the relaxation time changes with energy, and not on its length. The second set of values has scattering in proportion to the density of states, which in doped crystals missed measurements by more, nearly always falling short, and sometimes had the wrong sign.", "Doping only moves the Fermi level in the static crystal's bands, which is crude at 10²¹ per cm³. Phonon drag and polarons are left out, and whether the crystal can be so doped or so heated isn't calculated.", "The remaining notes are on the crystal's structure and ground state.", "r²SCAN puts Cu's and Ag's filled d levels too high, so such a compound's gap is typically 0.6 to 1.1 eV too narrow, and can close.", "With spin–orbit coupling a gap in r²SCAN is usually too narrow, so it needn't be nearer the real one than the gap without."], "caution": "Some of these results are doubtful; see the notes after them.", "values": {"net_doping_per_cm3": [1e+18, 1e+19, 1e+20, 1e+21], "seebeck_coefficient_microvolt_per_K": {"300 K": [-454, -261, -110, -21], "600 K": [-560, -364, -182, -47], "900 K": [-584, -419, -229, -72]}, "seebeck_coefficient_with_scattering_by_density_of_states_microvolt_per_K": {"300 K": [-390, -200, -48, 7], "600 K": [-484, -288, -113, -4], "900 K": [-520, -346, -161, -21]}, "seebeck_coefficient_by_axis_microvolt_per_K": {"best conducting": {"300 K": [-458, -266, -117, -22], "600 K": [-570, -374, -193, -44], "900 K": [-610, -428, -236, -65]}, "second": {"300 K": [-448, -254, -98, -14], "600 K": [-542, -345, -162, -44], "900 K": [-526, -398, -208, -79]}, "third": {"300 K": [-449, -254, -94, -32], "600 K": [-541, -345, -162, -71], "900 K": [-542, -407, -220, -104]}}, "conductivity_over_relaxation_time_1e18_per_ohm_m_s": {"300 K": [0.075, 0.75, 7.1, 43], "600 K": [0.068, 0.68, 6.4, 41], "900 K": [0.062, 0.59, 5.7, 39]}, "conductivity_over_relaxation_time_by_axis_1e18_per_ohm_m_s": {"best conducting": {"300 K": [0.14, 1.4, 14, 100], "600 K": [0.13, 1.3, 13, 93], "900 K": [0.12, 1.2, 12, 84]}, "second": {"300 K": [0.056, 0.56, 5.0, 18], "600 K": [0.046, 0.46, 4.1, 18], "900 K": [0.039, 0.37, 3.3, 18]}, "third": {"300 K": [0.033, 0.33, 2.9, 12], "600 K": [0.027, 0.27, 2.4, 13], "900 K": [0.023, 0.22, 2.0, 13]}}, "undoped_seebeck_coefficient_microvolt_per_K": {"600 K": 146, "900 K": 137}, "undoped_seebeck_coefficient_with_scattering_by_density_of_states_microvolt_per_K": {"600 K": 98, "900 K": 7}, "undoped_seebeck_coefficient_by_axis_microvolt_per_K": {"best conducting": {"600 K": -364, "900 K": -184}, "second": {"600 K": 563, "900 K": 426}, "third": {"600 K": 419, "900 K": 387}}, "undoped_conductivity_over_relaxation_time_1e18_per_ohm_m_s": {"600 K": 0.00027, "900 K": 0.017}, "undoped_conductivity_over_relaxation_time_by_axis_1e18_per_ohm_m_s": {"best conducting": {"600 K": 0.00034, "900 K": 0.024}, "second": {"600 K": 0.00033, "900 K": 0.018}, "third": {"600 K": 0.00014, "900 K": 0.0096}}, "undoped_carriers_of_each_sign_per_cm3": {"600 K": 1800000000000000.0, "900 K": 1.3e+17}, "fermi_level_above_the_conduction_band_bottom_eV": {"300 K": [-0.07, 0.0, 0.1, 0.35], "600 K": [-0.2, -0.08, 0.06, 0.33], "900 K": [-0.36, -0.18, 0.01, 0.31]}, "conductivity_mass_in_electron_masses": {"300 K": [0.37, 0.38, 0.4, 0.65], "600 K": [0.41, 0.41, 0.44, 0.68], "900 K": [0.47, 0.47, 0.5, 0.73]}, "seebeck_mass_in_electron_masses": {"300 K": [0.74, 0.74, 0.87, 0.71], "600 K": [0.84, 0.84, 0.89, 0.79], "900 K": [0.87, 0.87, 0.88, 0.82]}, "highest_power_factor_over_relaxation_time_1e10_W_per_m_K2_s": {"300 K": 8.9, "600 K": 22, "900 K": 34}, "doping_at_that_power_factor_per_cm3": {"300 K": 2e+20, "600 K": 2e+20, "900 K": 2e+20}, "seebeck_coefficient_at_that_power_factor_microvolt_per_K": {"300 K": -90, "600 K": -146, "900 K": -165}, "with_a_coefficient_of_at_least_100_microvolt_per_K": {"highest_power_factor_over_relaxation_time_1e10_W_per_m_K2_s": {"300 K": 8.7}, "doping_at_that_power_factor_per_cm3": {"300 K": 1e+20}, "seebeck_coefficient_at_that_power_factor_microvolt_per_K": {"300 K": -101}}, "gap_of_these_bands_eV": 1.05}, "structure": {"cell": {"a": 6.639, "b": 4.141, "c": 7.183, "beta": 112.1}, "sites": [["Ag", "1a", 0, 0, 0], ["Ag", "1f", 0, 0.5, 0.5], ["La", "1e", 0.5, 0.5, 0], ["Bi", "1g", 0.5, 0, 0.5], ["S", "2m", 0.2467, 0, 0.7399], ["S", "2n", 0.2418, 0.5, 0.2483]], "relaxed_in": "r²SCAN", "starting_structure": "a calculated one from the Alexandria database"}, "ground_state": {"method": "r²SCAN", "program": "dft", "energy_above_hull_meV_per_atom": 59, "magnetic_order": "none"}, "notes_on_the_results": {"notes": ["The bands are r²SCAN's, corrected by a fit to HSE06's own levels at 51 k-points. Near the edges the fit misses a point that is left out of it by about 6 meV, on average.", "The bands have a gap of 1.05 eV, against a gap of 0.74 eV in r²SCAN with spin–orbit coupling. HSE06 places f bands only roughly, so these results would be unreliable if the narrow f bands of La lay near a band edge, which this calculation doesn't tell.", "Within 0.3 eV of their bottom, the conduction bands have minima at the zone-boundary point k = (0.5, 0, 0) (one valley), at the zone-boundary point k = (0, 0, 0.5) (one valley, 0.01 eV higher) and at Γ (one valley, 0.10 eV higher). Here k is in the reciprocal axes of the conventional cell. Valleys with a barrier of under 15 meV between them count as one.", "The undoped crystal's own electrons and holes change the coefficient by 10 μV/K or more up to 10¹⁸ per cm³ at 900 K, and the second set's often at heavier doping and lower temperature too. Those values hang on the gap, and on giving electrons and holes the same relaxation time.", "The undoped values hang on the gap, and the coefficient above all on the assumption that electrons and holes have the same relaxation time. At 600 K they hold only for a perfect crystal, since a real one's defects can outnumber so few carriers. At 300 K the gap is too wide for the sums to give them.", "The highest power factor is sought among the dopings of 10¹⁷ to 10²¹ per cm³ that give the coefficient the carriers' own sign, and leave the Fermi level within 0.5 eV of the gap. At 300 K its coefficient is under 100 μV/K in size, so the carriers' own conduction of heat would leave a poor thermoelectric."]}, "run_times": {"this_property": ["r²SCAN+SOC single point with band energies, 9 runs (8 atoms, 54 k-points): from 10 s (bands at 13 k-points) to 74 s (bands at 133 k-points) on 16 vCPUs (Intel Xeon), summing to 4.7 min.", "Gaussian-process model of a hybrid's correction to the bands, 3 runs: 1 to 2 s each on 4 vCPUs (AMD EPYC), summing to 5 s.", "HSE06+SOC single point with band energies, 2 runs (8 atoms, 24 k-points, light settings): 2.3 min (bands at 18 k-points) and 2.6 min (bands at 22 k-points) on 16 vCPUs (Intel Xeon).", "BoltzTraP2, band interpolation and Boltzmann transport (8 atoms, 5 bands, 646 irreducible k-points): 25 s on 4 vCPUs (AMD EPYC).", "BoltzTraP2, band interpolation and search for valleys (8 atoms, 5 bands, 646 irreducible k-points): 22 s on 4 vCPUs (AMD EPYC).", "Together these used 2.6 vCPU-hours."]}}